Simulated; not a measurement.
{"formula": "Eu2Ti2O7", "space_group": "Fd-3m", "property": "electric field gradients and quadrupole couplings", "method": {"name": "r²SCAN", "program": "dft", "known_error": "In our tests on 74 crystals, none a known magnet or with a U, 83 quadrupole couplings lay typically 10% from the measured ones, but small ones can be far off, and in four salts with nearly degenerate d orbitals Fe's Mössbauer splittings were mostly 1.6 to 3 times too large."}, "notes": ["The gradients are for atoms at rest. Vzz is the tensor's principal value of largest size. A coupling is the size of eQVzz/h, for the isotope's tabulated quadrupole moment Q (Stone, IAEA, INDC(NDS)-0833, 2021). A site's number counts its element's sites in the structure's order.", "Spin–orbit coupling is left out, which can move the gradients at and beside Eu. In our tests it moved some heavy elements' by next to nothing, and Bi's in Bi₂Se₃ by over half.", "The gradients are those of the magnetic state, whose order, uneven filling of the orbitals or slight distortion can give a site a gradient or an asymmetry that the structure's symmetry forbids. Where it makes a site's atoms differ, the largest is given. An NQR line leaves out the hyperfine field of that order, which would split it.", "The remaining notes are on the crystal's structure and ground state.", "r²SCAN puts Eu's filled 4f levels too high, which narrows the gap of a compound of divalent Eu or closes it, and its volume can be 5% too small. It also binds trivalent Eu too weakly, by about 0.6 eV for each Eu atom beyond its usual error, in our test against measurement.", "Beside the open 4f shell of trivalent Ce, Eu or Yb, the gap in r²SCAN usually opens at the 4f levels, and was 4 to 8 times too narrow in our tests on five oxides.", "r²SCAN can choose the wrong magnetic order, or give one to a crystal that really has none."], "caution": "The crystal's structure or ground state is in some doubt; see the notes after the results.", "values": {"sites": {"Eu": {"Vzz_1e21_V_per_m2": null}, "Ti": {"Vzz_1e21_V_per_m2": 3.6, "asymmetry": 0.0, "Vzz_axis": "along ⟨111⟩", "isotope": "49Ti", "quadrupole_coupling_size_MHz": 21.5, "highest_NQR_line_MHz": 4.61}, "O1": {"Vzz_1e21_V_per_m2": 0.0}, "O2": {"Vzz_1e21_V_per_m2": 1.15, "asymmetry": 0.69, "isotope": "17O", "quadrupole_coupling_size_MHz": 0.713, "highest_NQR_line_MHz": 0.198}}}, "structure": {"origin_choice": 2, "cell": {"a": 10.201}, "sites": [["Eu", "16c", 0, 0, 0], ["Ti", "16d", 0.5, 0.5, 0.5], ["O", "8a", 0.125, 0.125, 0.125], ["O", "48f", 0.4234, 0.125, 0.125]], "relaxed_in": "r²SCAN", "starting_structure": "a measured one from the Crystallography Open Database"}, "ground_state": {"method": "r²SCAN", "program": "dft", "energy_above_hull_meV_per_atom": 0, "magnetic_order": "ferromagnetic"}, "notes_on_the_results": {"notes": ["In 10²¹ V/m², Vzz comes out as −23.1 (asymmetry 0.00) at Eu. That isn't given as a value, since the f shell isn't half full, and this calculation can't be relied on for which of its orbitals are filled.", "Among the atoms of Ti, Vzz lies along 4 different directions.", "The remaining notes are on the crystal's structure and ground state.", "Its Eu has a moment of about 6 μB, which marks it as trivalent, or nearly so. The real trivalent ion has no moment in its ground state, since its orbital moment, which is left out here, cancels its spin. r²SCAN also puts its one empty majority-spin 4f level at or just above the Fermi level, which closes any real gap or makes it far too narrow."]}, "run_times": {"this_property": ["r²SCAN single point with electric field gradients (22 atoms, 6×6×6 k-mesh, spin-polarised): 24 s on 16 vCPUs (AMD EPYC)."]}}